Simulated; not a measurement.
{"formula": "Cs2CaCl4", "space_group": "I4/mmm", "property": "relaxed structure and formation energy", "method": {"name": "r²SCAN+rVV10", "program": "dft"}, "notes": ["A learned potential took the relaxation's first steps, and DFT finished it. No distortion of lower symmetry was looked for, except any that an order of spins or orbitals brings, so the crystal may be unstable against one.", "The hull is built from a list of measured and predicted phases of these elements, in the same method. Most of those were relaxed by a learned potential and then loosely by DFT, which in a few left the potential's cell as it was.", "A label such as Cl1 counts that element's sites, in the structure's order.", "The formation energy is relative to bcc Cs, fcc Ca and Cl₂ molecules.", "The relaxed crystal is itself among the listed phases, one from the Materials Project.", "The gap of a halide in r²SCAN+rVV10 is typically 25 to 35% too narrow, by our tests."], "structure": {"cell": {"a": 5.329, "c": 17.151}, "sites": [["Cs", "4e", 0, 0, 0.3568], ["Ca", "2a", 0, 0, 0], ["Cl", "4c", 0, 0.5, 0], ["Cl", "4e", 0, 0, 0.1584]], "relaxed_in": "r²SCAN+rVV10", "before_relaxation": {"source": "a calculated one from the Materials Project", "space_group": "I4/mmm", "cell": {"a": 5.392, "c": 17.31}, "sites": [["Cs", "4e", 0, 0, 0.3565], ["Ca", "2a", 0, 0, 0], ["Cl", "4c", 0, 0.5, 0], ["Cl", "4e", 0, 0, 0.1577]]}}, "values": {"formation_energy_eV_per_atom": -2.585, "energy_above_hull_meV_per_atom": 7, "cohesive_energy_eV_per_atom": 3.87, "band_gap_eV": 5.75, "gap_is_direct": false, "least_direct_gap_eV": 5.85, "density_g_per_cm3": 3.05, "volume_Å3_per_atom": 34.79, "magnetic_order": "none", "dimensions_of_bonding": 3, "is_polar": false, "nearest_neighbours_Å": {"Ca–Cl": 2.66, "Cs–Cl": 3.4}, "neighbours": {"Cs": "9 Cl (1 at 3.40, 4 at 3.62 and 4 at 3.78 Å)", "Ca": "6 Cl (4 at 2.66 and 2 at 2.72 Å) [CaCl₆ octahedron]", "Cl1": "2 Ca at 2.66 Å (180° apart) and 4 Cs at 3.62 Å", "Cl2": "1 Ca at 2.72 Å and 5 Cs (1 at 3.40 and 4 at 3.78 Å)"}, "lowest_mixture_of_other_formulas": [{"formula": "CsCaCl3", "space_group": "Pm-3m", "share_of_atoms": 0.714, "formation_energy_eV_per_atom": -2.691, "structure_is_from": "the Materials Project"}, {"formula": "CsCl", "space_group": "Pm-3m", "share_of_atoms": 0.286, "formation_energy_eV_per_atom": -2.341, "structure_is_from": "the Materials Project"}], "energy_above_that_mixture_meV_per_atom": 7}, "notes_on_the_results": {"notes": ["Through its 6 Cl, Ca shares corners with 4 Ca (Ca–Cl–Ca 180°). That count leaves out Cs.", "Learned potentials relaxed some other structures of this formula and put them higher, and DFT didn't calculate them. The nearest is in space group Pnma, and is estimated to lie about 130 meV per atom higher.", "No moments survive from a start with parallel spins.", "The band gap is indirect, from the zone-boundary point k = (0.5, 0.5, 0) to Γ. The least direct gap lies at Γ. Here k is in the reciprocal axes of the conventional cell."], "on_the_method": {"known_error": "On compounds with a large volume per atom in our tests, it missed measured formation enthalpies by 0.06 eV per atom and volumes by 1.7% on average. Its competing phases and elements may have used any of our builds. Put on one zero, their energies agreed within 0.13 meV per atom in nine of ten, but about one magnetic run in fifty ended in another state."}}, "run_times": {"relaxation_and_ground_state": ["r²SCAN+rVV10 single point, 2 runs (7 atoms): 6 s (36 k-points, spin-polarised) and 10 s (147 k-points) on 4 vCPUs (AMD EPYC).", "r²SCAN+rVV10 relaxation (7 atoms, 36 k-points, 5 steps): 14 s on 4 vCPUs (AMD EPYC).", "r²SCAN+rVV10 single point with band energies, 2 runs (7 atoms, 36 k-points): 7 s (bands at 50 k-points) and 12 s (bands at 14 k-points) on 4 vCPUs (AMD EPYC).", "Together these used 3.3 vCPU-minutes."]}}